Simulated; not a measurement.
{"conductor": "W (bcc)", "boundary": "Σ3 (44-5)/(-2-27)[1-10] asymmetric tilt boundary", "disorientation_deg": 60.0, "series": ["The resistance of grain boundaries in W (bcc): the misorientation of the (111) twin, on other planes through [1-10]", "The resistance of the Σ3 (44-5)/(-2-27)[1-10] asymmetric tilt boundary in cubic conductors"], "method": "Landauer transmission at zero bias between two semi-infinite perfect crystals, from plane-wave PAW DFT in our DFT code, in r²SCAN, PBEsol, LAK (the meta-GGA of Lebeda, Aschebrock and Kümmel) and PBEsol+SOC (with spin–orbit coupling), all on one structure. The junction's potential comes from a slab of 237 atoms, with about 15 Å or more of each crystal, k-points that span 38 Å or more, a Gaussian smearing of 0.1 eV and no search for lower electronic states. Each crystal's potential comes from a bulk run of its own. The plane waves fade out smoothly around 330 eV in r²SCAN, 330 eV in PBEsol, 570 eV in LAK and 330 eV in PBEsol+SOC. The conductance per area, G, is averaged over the electrons' energies at 300 K, with the atoms at rest, and is summed over 366 inequivalent k-points in r²SCAN, which the program refined. With G₁ and G₂ the perfect crystals' ballistic conductances, the specific resistance is 1/G − (1/G₁ + 1/G₂)/2, a formula that takes the arriving electrons' directions to be randomised. 1 fΩ m² is 10⁻¹⁵ Ω m². In r²SCAN, PBEsol, LAK and PBEsol+SOC we left out the program's second self-consistent run, at 300 K and on refined k-points.", "structure_found_by": "The clean boundary is flat, ordered and at 0 K. 1,631 trials on interatomic potentials, ranked by the learned potential PET-MAD, proposed its forms. r²SCAN relaxed the best in a periodic bicrystal, whose boundaries are about 14 Å apart, and this is the lowest that ended soundly, or the simplest that ties with it. It was then set between two perfect crystals at r²SCAN's lattice, which were held at the offset of that bicrystal's grains, and r²SCAN relaxed the 20 Å between them again, in a slab with about 7 Å or more of each.", "tests": "On 15 ordered grain boundaries in 11 conductors, 25 Å of each crystal in the slab changed the resistance by at most 0.5%. Relaxing a region about 10 Å thicker around each of those boundaries changed its resistance by at most 2%. As a second code, SIESTA with TBtrans repeated 200 of our smaller ordered boundaries in PBEsol, on the same structures and by the same formula. Of those, 95 had a guest, and 183 were drawn at random. It gave no result on 2 more. Our DFT code's whole resistance differed from SIESTA's by a median 1.3%, and by at most 20%.", "lab_check": "This method missed its lab check. As a share of what measured polycrystals show for each boundary crossed, which is itself uncertain by up to twofold, the median resistance of clean coincidence boundaries was about 90% in Al, 20% in Cu and 20% in Ni. Against less certain measurements it was about 50% in Au and 80% in Mo. Aluminium's coherent twin resisted 9 times as much as in its one measurement, in each of two programs. Earlier studies by this method missed too, as real boundaries in bulk metals resisted more than the calculated ones.", "doubts": ["Some of these results are doubtful; see the notes after them."], "results": {"r²SCAN": {"specific_resistance_fOhm_m2": 1.14, "conductance_per_fOhm_m2": 0.4318, "perfect_crystal's_ballistic_conductance_per_fOhm_m2": {"lower grain": 0.843, "upper grain": 0.863}, "percent_of_channels_reflected": {"lower grain": 48.8, "upper grain": 50.0}, "percent_that_must_reflect_for_want_of_a_channel_at_the_same_wavevector_of_this_cell": {"lower grain": 7.0, "upper grain": 9.0}, "program's_estimate_of_the_k_sum's_error_in_the_conductance_percent": 0.8}, "PBEsol": {"specific_resistance_fOhm_m2": 1.07, "conductance_per_fOhm_m2": 0.4686, "perfect_crystal's_ballistic_conductance_per_fOhm_m2": {"lower grain": 0.929, "upper grain": 0.946}, "percent_of_channels_reflected": {"lower grain": 49.5, "upper grain": 50.5}, "percent_that_must_reflect_for_want_of_a_channel_at_the_same_wavevector_of_this_cell": {"lower grain": 7.0, "upper grain": 9.0}, "program's_estimate_of_the_k_sum's_error_in_the_conductance_percent": 0.7}, "LAK": {"specific_resistance_fOhm_m2": 1.35, "conductance_per_fOhm_m2": 0.3717, "perfect_crystal's_ballistic_conductance_per_fOhm_m2": {"lower grain": 0.735, "upper grain": 0.758}, "percent_of_channels_reflected": {"lower grain": 49.4, "upper grain": 51.0}, "percent_that_must_reflect_for_want_of_a_channel_at_the_same_wavevector_of_this_cell": {"lower grain": 6.0, "upper grain": 9.0}, "program's_estimate_of_the_k_sum's_error_in_the_conductance_percent": 0.7}, "PBEsol+SOC": {"specific_resistance_fOhm_m2": 1.27, "conductance_per_fOhm_m2": 0.3957, "perfect_crystal's_ballistic_conductance_per_fOhm_m2": {"lower grain": 0.792, "upper grain": 0.804}, "percent_of_channels_reflected": {"lower grain": 50.0, "upper grain": 50.8}, "percent_that_must_reflect_for_want_of_a_channel_at_the_same_wavevector_of_this_cell": {"lower grain": 9.0, "upper grain": 11.0}, "program's_estimate_of_the_k_sum's_error_in_the_conductance_percent": 0.8}}, "range_across_methods_as_percent_of_their_mean": 23.4, "resistivity_that_one_such_boundary_across_a_line_every_10_nm_would_add_uOhm_cm": {"r²SCAN": 11.4, "PBEsol": 10.7, "LAK": 13.5, "PBEsol+SOC": 12.7}, "copper_calculated_likewise": {"boundary": "Σ5 (210)[001] symmetric tilt boundary", "specific_resistance_fOhm_m2": {"r²SCAN": 0.142, "PBEsol": 0.14, "LAK": 0.146}, "this_boundary's_over_that": {"r²SCAN": 8.0, "PBEsol": 7.6, "LAK": 9.2}}, "the_boundary": {"about": "In r²SCAN, for the clean boundary in the periodic bicrystal. A bond joins atoms within 3.83 Å. An atom is disturbed if its neighbours lie, as a root mean square, over a tenth of the shortest bond from their places in either grain.", "lattice_constants_A": [3.169, 3.169, 3.169], "energy_J_m2": 1.233, "excess_volume_A3_per_A2": 0.12, "repeat's_area_A2": 75.8, "the_boundary's_plane_is": "no mirror or glide plane", "disturbed_atoms_per_nm2": 23.7, "net_bonds_missing_per_nm2": 5.3, "shortest_distances_A": {"bicrystal": {"W–W": 2.54}, "bulk": {"W–W": 2.74}}}, "its_electrons": {"method": "r²SCAN", "percent_reflected_at_0.15_eV_below_the_Fermi_level_at_it_and_0.15_eV_above": [48, 49, 52], "least_and_most_Bader_charge_e": {"between_the_crystals": {"W": [-0.14, 0.1]}, "in_the_lower_crystal": {"W": 0.01}}}, "structure": {"repeat_in_the_plane_A": [[4.4816, 0.0, 0.0], [2.2408, 16.9178, 0.0]], "lower_crystal": {"fills_the_heights_below_A": 3.42, "vectors_A": [[-4.4816, 0.0, 0.0], [-2.2408, -16.9178, 0.0], [-2.2408, -6.5297, 0.2099]], "atoms_A": [["W", 0.0, 0.0, 6.463]]}, "atoms_between_A": [["W", 2.241, 6.825, 3.529], ["W", 4.482, 0.292, 3.736], ["W", 4.482, 10.681, 3.946], ["W", 2.241, 4.153, 4.155], ["W", 2.241, 14.544, 4.367], ["W", 4.482, 8.012, 4.575], ["W", 2.241, 1.48, 4.784], ["W", 2.241, 11.874, 4.991], ["W", 4.482, 5.339, 5.203], ["W", 4.482, 15.73, 5.414], ["W", 2.241, 9.204, 5.618], ["W", 4.482, 2.666, 5.833], ["W", 4.482, 13.062, 6.04], ["W", 2.241, 6.529, 6.25], ["W", 0.0, -0.003, 6.47], ["W", 4.482, 10.392, 6.669], ["W", 2.241, 3.856, 6.88], ["W", 2.241, 14.247, 7.099], ["W", 4.482, 7.719, 7.291], ["W", 2.241, 1.182, 7.519], ["W", 2.241, 11.58, 7.725], ["W", 4.482, 5.043, 7.925], ["W", 4.482, 15.427, 8.155], ["W", 2.241, 8.907, 8.352], ["W", 4.482, 2.368, 8.559], ["W", 4.482, 12.759, 8.78], ["W", 2.241, 6.238, 8.972], ["W", 2.241, 16.615, 9.201], ["W", 4.482, 10.092, 9.4], ["W", 2.241, 3.562, 9.605], ["W", 2.241, 13.945, 9.833], ["W", 4.482, 7.429, 10.011], ["W", 2.241, 0.889, 10.249], ["W", 2.241, 11.272, 10.454], ["W", 4.482, 4.764, 10.62], ["W", 4.482, 15.131, 10.883], ["W", 2.241, 8.602, 11.076], ["W", 4.482, 2.091, 11.274], ["W", 4.482, 12.461, 11.507], ["W", 2.241, 5.938, 11.719], ["W", 2.241, 16.328, 11.925], ["W", 4.482, 9.804, 12.118], ["W", 2.241, 3.254, 12.332], ["W", 2.241, 13.64, 12.543], ["W", 4.482, 7.196, 12.738], ["W", 2.241, 0.542, 12.998], ["W", 2.241, 10.942, 13.174], ["W", 4.482, 4.701, 13.316], ["W", 4.482, 14.77, 13.647], ["W", 2.241, 8.292, 13.779], ["W", 4.482, 2.253, 13.997], ["W", 4.482, 12.084, 14.287], ["W", 2.241, 16.63, 14.646], ["W", 2.241, 4.52, 14.791], ["W", 4.482, 9.395, 14.915], ["W", 2.241, 14.035, 15.258], ["W", 2.241, 1.877, 15.433], ["W", 4.482, 6.695, 15.527], ["W", 2.241, 11.401, 15.866], ["W", 4.482, 16.13, 16.066], ["W", 4.482, 3.978, 16.223], ["W", 2.241, 8.755, 16.472], ["W", 4.482, 13.481, 16.676], ["W", 4.482, 1.29, 16.904], ["W", 2.241, 6.082, 16.993], ["W", 4.482, 10.816, 17.297], ["W", 2.241, 15.533, 17.538], ["W", 2.241, 3.388, 17.707], ["W", 4.482, 8.133, 17.873], ["W", 2.241, 12.871, 18.153], ["W", 2.241, 0.708, 18.353], ["W", 4.482, 5.468, 18.516], ["W", 2.241, 10.201, 18.767], ["W", 4.482, 14.952, 18.985], ["W", 4.482, 2.799, 19.171], ["W", 2.241, 7.533, 19.361], ["W", 4.482, 12.279, 19.602], ["W", 4.482, 0.119, 19.823], ["W", 2.241, 4.881, 19.98], ["W", 4.482, 9.608, 20.218], ["W", 2.241, 14.36, 20.455], ["W", 2.241, 2.207, 20.641], ["W", 4.482, 6.947, 20.834], ["W", 2.241, 11.687, 21.071], ["W", 4.482, 16.446, 21.283], ["W", 4.482, 4.284, 21.476], ["W", 2.241, 9.019, 21.692], ["W", 4.482, 13.771, 21.912], ["W", 4.482, 1.612, 22.114], ["W", 2.241, 6.356, 22.317], ["W", 4.482, 11.098, 22.535], ["W", 2.241, 15.852, 22.754], ["W", 2.241, 3.687, 22.948], ["W", 4.482, 8.429, 23.161], ["W", 2.241, 13.177, 23.382]], "upper_crystal": {"fills_the_heights_above_A": 23.475, "vectors_A": [[4.4816, 0.0, 0.0], [2.2408, 16.9178, 0.0], [2.2408, 4.7488, 0.2099]], "atoms_A": [["W", 2.241, 14.367, 20.432]]}}, "notes_on_the_results": {"doubts": ["In the transmission's longer slab r²SCAN leaves a force of 0.15 eV/Å on a relaxed atom."]}, "run_times": ["r²SCAN relaxation between two leads, in our DFT code (161 atoms): 22 s on one H100.", "r²SCAN transmission in our DFT code (237 atoms): 485 s on one H100.", "PBEsol transmission in our DFT code (237 atoms): 488 s on one H100.", "LAK transmission in our DFT code (237 atoms): 840 s on one H100.", "PBEsol+SOC transmission in our DFT code (237 atoms): 3,051 s on one H100."]}